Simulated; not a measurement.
{"material": "Si₀.₄₆₈₇₅Ge₀.₅Sn₀.₀₃₁₂₅/Ge on Ge(001)", "family": "junctions of silicon, germanium and tin", "design": {"substrate": "Ge", "face": "001", "first": "Si0.46875Ge0.5Sn0.03125", "second": "Ge"}, "junction": "Si₀.₄₆₈₇₅Ge₀.₅Sn₀.₀₃₁₂₅/Ge on Ge(001)", "substrate": "Ge", "face": "001", "method": "VASP. Each layer is strained to the substrate's lattice and relaxed in r²SCAN+rVV10. Its band edges are HSE06's, plus the shift that spin–orbit coupling gives the valence edge in r²SCAN. A superlattice of the two, relaxed in r²SCAN, lines them up. An alloy's conduction edge is the centre of its lowest unfolded valley. Its valence edge comes from the centre of its cell's three top levels, split again by the standard three-band formula, with its parents' calculated splitting under this strain and the cell's own strength of spin–orbit coupling.", "check_against_measurements": {"summary": "Against 19 measured junctions on (001), the barrier for holes missed by 0.10 eV on average, which passed narrowly. Most were measured by only one laboratory each, 17 have pure silicon as one side, and only three differ in tin, by up to 10%. The four barriers for electrons all join silicon to alloys with at most 35% germanium, so those in germanium-rich or tin alloys are unchecked, as are junctions of germanium with its tin alloys, the (110) face and the gaps.", "properties": {"barrier for holes": {"bar": "met", "least_change_taken_as_resolved": "0.2 eV"}, "barrier for electrons": {"bar": "missed, with only four measured junctions against the six needed, though those were 0.05 eV off on average", "least_change_taken_as_resolved": "0.2 eV"}}}, "limits": "The atoms are at rest and the interfaces abrupt. Each layer is taken as coherent and uniform, whether or not it could be grown so. This method's gaps are mostly too small, by up to about 0.3 eV in cubic III–V compounds, 0.5 in cubic II–VI ones and 0.9 in ZnO, so it can close a narrow gap that is really open. Against the centre of the top levels in cells of 256 atoms, in r²SCAN without spin–orbit coupling, an alloy's valence edge was mostly within 0.04 eV, but up to 0.12 too low in alloys of very unlike anions, whose highest, partly localised level lay up to 0.18 above it. The small cell also mixes the valleys, so the conduction edge can lie 0.3 eV above the cell's lowest level, and is then uncertain by about 0.1.", "definition": "A barrier is the step in energy that a carrier meets in passing from the first layer into the second, as the mean of the superlattice's two interfaces. For electrons it is the second layer's conduction edge less the first's, and for holes the first layer's valence edge less the second's.", "barriers_eV": {"HSE06": {"electrons": 0.249, "holes": -0.187}, "HSE06 with spin–orbit coupling": {"electrons": 0.249, "holes": -0.251}}, "alignment_as_calculated": "of type II, with electrons in the first layer and holes in the second, whose edges lie 0.47 eV apart", "first_layer": {"material": "Si0.46875Ge0.5Sn0.03125", "cell": "one special quasirandom structure of 32 atoms", "unstrained_a_by_Vegards_law_A": 5.575, "mean_strain_in_plane_percent": 1.35, "strain_along_growth_axis_percent": -1.2, "mean_tensile_stress_in_plane_GPa": 2.3, "mean_bond_lengths_A": {"Ge–Ge": 2.457, "Ge–Sn": 2.576, "Si–Ge": 2.416, "Si–Si": 2.38, "Si–Sn": 2.535}, "band_gap_eV": {"HSE06": 0.75, "HSE06 with spin–orbit coupling": 0.718}, "HSE06_valleys_above_conduction_edge_eV": {"Δ": [0.27, 0.27, 0.0], "X": [0.36, 0.36, 0.13], "L": [0.4, 0.43, 0.42, 0.41], "Γ": [1.19]}, "splitting_of_top_two_valence_bands_from_its_parents_under_this_strain_eV": 0.14, "small_cells_own_highest_level_above_the_valence_edge_eV": -0.013, "structure_before_relaxing": {"cell_A": [[7.99, 0.0, 0.0], [0.0, 7.99, 0.0], [0.0, 0.0, 11.011]], "symbols": ["Ge", "Ge", "Si", "Si", "Si", "Si", "Si", "Si", "Ge", "Si", "Ge", "Si", "Si", "Ge", "Ge", "Si", "Ge", "Si", "Sn", "Ge", "Si", "Ge", "Si", "Ge", "Ge", "Ge", "Ge", "Ge", "Si", "Si", "Ge", "Ge"], "positions_A": [[0.0, 0.0, 0.688], [1.998, 0.0, 2.065], [1.998, 1.998, 3.441], [0.0, 1.998, 4.817], [0.0, 0.0, 6.194], [1.998, 0.0, 7.57], [1.998, 1.998, 8.946], [0.0, 1.998, 10.323], [0.0, 3.995, 0.688], [1.998, 3.995, 2.065], [1.998, 5.993, 3.441], [0.0, 5.993, 4.817], [0.0, 3.995, 6.194], [1.998, 3.995, 7.57], [1.998, 5.993, 8.946], [0.0, 5.993, 10.323], [3.995, 0.0, 0.688], [5.993, 0.0, 2.065], [5.993, 1.998, 3.441], [3.995, 1.998, 4.817], [3.995, 0.0, 6.194], [5.993, 0.0, 7.57], [5.993, 1.998, 8.946], [3.995, 1.998, 10.323], [3.995, 3.995, 0.688], [5.993, 3.995, 2.065], [5.993, 5.993, 3.441], [3.995, 5.993, 4.817], [3.995, 3.995, 6.194], [5.993, 3.995, 7.57], [5.993, 5.993, 8.946], [3.995, 5.993, 10.323]]}, "structure_after_relaxing": {"cell_A": [[7.99, 0.0, 0.0], [0.0, 7.99, 0.0], [0.0, 0.0, 11.016]], "symbols": ["Ge", "Ge", "Si", "Si", "Si", "Si", "Si", "Si", "Ge", "Si", "Ge", "Si", "Si", "Ge", "Ge", "Si", "Ge", "Si", "Sn", "Ge", "Si", "Ge", "Si", "Ge", "Ge", "Ge", "Ge", "Ge", "Si", "Si", "Ge", "Ge"], "positions_A": [[-0.012, -0.008, 0.628], [1.979, 0.028, 2.095], [1.966, 2.028, 3.472], [0.113, 2.002, 4.916], [0.051, -0.0, 6.199], [1.985, 0.012, 7.574], [1.969, 1.97, 8.929], [0.0, 1.996, 10.271], [0.049, 3.997, 0.631], [1.98, 3.969, 2.095], [1.968, 5.963, 3.469], [0.005, 5.994, 4.872], [-0.007, 3.998, 6.201], [1.984, 3.985, 7.577], [1.965, 6.025, 8.925], [0.02, 5.99, 10.297], [4.005, -0.008, 0.688], [6.007, -0.086, 1.995], [6.018, 1.971, 3.465], [3.88, 2.002, 4.914], [3.95, 0.002, 6.25], [6.009, 0.032, 7.547], [6.023, 2.026, 8.927], [3.996, 1.996, 10.274], [3.945, 3.997, 0.689], [6.007, 4.079, 1.996], [6.025, 6.022, 3.464], [3.994, 5.993, 4.877], [4.005, 3.996, 6.252], [6.008, 3.963, 7.548], [6.022, 5.961, 8.926], [3.972, 5.99, 10.298]]}}, "second_layer": {"material": "Ge", "cell": "four atoms", "unstrained_a_by_Vegards_law_A": 5.65, "mean_strain_in_plane_percent": 0.0, "strain_along_growth_axis_percent": 0.0, "mean_tensile_stress_in_plane_GPa": -0.0, "mean_bond_lengths_A": {"Ge–Ge": 2.447}, "band_gap_eV": {"HSE06": 0.812, "HSE06 with spin–orbit coupling": 0.716}, "HSE06_valleys_above_conduction_edge_eV": {"L": [-0.0, -0.0, 0.0, 0.0], "Γ": [0.09], "Δ": [0.24, 0.24, 0.24], "X": [0.44, 0.44, 0.44]}, "r2SCAN_splitting_of_top_two_valence_bands_eV": 0.0, "structure_before_relaxing": {"cell_A": [[3.995, 0.0, 0.0], [0.0, 3.995, 0.0], [0.0, 0.0, 5.65]], "symbols": ["Ge", "Ge", "Ge", "Ge"], "positions_A": [[0.0, 0.0, 0.706], [1.998, 0.0, 2.119], [1.998, 1.998, 3.531], [0.0, 1.998, 4.944]]}, "structure_after_relaxing": {"cell_A": [[3.995, 0.0, 0.0], [0.0, 3.995, 0.0], [0.0, 0.0, 5.65]], "symbols": ["Ge", "Ge", "Ge", "Ge"], "positions_A": [[0.0, 0.0, 0.706], [1.998, 0.0, 2.119], [1.998, 1.998, 3.531], [0.0, 1.998, 4.944]]}}, "superlattice_before_relaxing": {"cell_A": [[7.99, 0.0, 0.0], [0.0, 7.99, 0.0], [0.0, 0.0, 33.474]], "symbols": ["Ge", "Ge", "Si", "Si", "Si", "Si", "Si", "Si", "Ge", "Si", "Ge", "Si", "Si", "Ge", "Ge", "Si", "Ge", "Si", "Sn", "Ge", "Si", "Ge", "Si", "Ge", "Ge", "Ge", "Ge", "Ge", "Si", "Si", "Ge", "Ge", "Ge", "Ge", "Si", "Si", "Ge", "Si", "Ge", "Si", "Ge", "Si", "Sn", "Ge", "Ge", "Ge", "Ge", "Ge", "Ge", "Ge", "Ge", "Ge", "Ge", "Ge", "Ge", "Ge", "Ge", "Ge", "Ge", "Ge", "Ge", "Ge", "Ge", "Ge", "Ge", "Ge", "Ge", "Ge", "Ge", "Ge", "Ge", "Ge", "Ge", "Ge", "Ge", "Ge", "Ge", "Ge", "Ge", "Ge", "Ge", "Ge", "Ge", "Ge", "Ge", "Ge", "Ge", "Ge", "Ge", "Ge", "Ge", "Ge", "Ge", "Ge", "Ge", "Ge"], "positions_A": [[7.978, 7.983, 0.628], [1.979, 0.028, 2.095], [1.966, 2.028, 3.472], [0.113, 2.002, 4.916], [0.051, 7.99, 6.199], [1.985, 0.012, 7.574], [1.969, 1.97, 8.929], [0.0, 1.996, 10.271], [0.049, 3.997, 0.631], [1.98, 3.969, 2.095], [1.968, 5.963, 3.469], [0.005, 5.994, 4.872], [7.983, 3.998, 6.201], [1.984, 3.985, 7.577], [1.965, 6.025, 8.925], [0.02, 5.99, 10.297], [4.005, 7.983, 0.688], [6.007, 7.904, 1.995], [6.018, 1.971, 3.465], [3.88, 2.002, 4.914], [3.95, 0.002, 6.25], [6.009, 0.032, 7.547], [6.023, 2.026, 8.927], [3.996, 1.996, 10.274], [3.945, 3.997, 0.689], [6.007, 4.079, 1.996], [6.025, 6.022, 3.464], [3.994, 5.993, 4.877], [4.005, 3.996, 6.252], [6.008, 3.963, 7.548], [6.022, 5.961, 8.926], [3.972, 5.99, 10.298], [7.978, 7.983, 11.645], [1.979, 0.028, 13.111], [1.966, 2.028, 14.488], [0.113, 2.002, 15.932], [0.049, 3.997, 11.647], [1.98, 3.969, 13.111], [1.968, 5.963, 14.485], [0.005, 5.994, 15.888], [4.005, 7.983, 11.704], [6.007, 7.904, 13.011], [6.018, 1.971, 14.482], [3.88, 2.002, 15.931], [3.945, 3.997, 11.706], [6.007, 4.079, 13.012], [6.025, 6.022, 14.48], [3.994, 5.993, 15.893], [7.99, 7.99, 17.231], [1.998, 7.99, 18.643], [1.998, 1.998, 20.056], [7.99, 1.998, 21.468], [7.99, 7.99, 22.881], [1.998, 7.99, 24.293], [1.998, 1.998, 25.706], [7.99, 1.998, 27.118], [7.99, 7.99, 28.531], [1.998, 7.99, 29.943], [1.998, 1.998, 31.356], [7.99, 1.998, 32.768], [7.99, 3.995, 17.231], [1.998, 3.995, 18.643], [1.998, 5.993, 20.056], [7.99, 5.993, 21.468], [7.99, 3.995, 22.881], [1.998, 3.995, 24.293], [1.998, 5.993, 25.706], [7.99, 5.993, 27.118], [7.99, 3.995, 28.531], [1.998, 3.995, 29.943], [1.998, 5.993, 31.356], [7.99, 5.993, 32.768], [3.995, 7.99, 17.231], [5.993, 7.99, 18.643], [5.993, 1.998, 20.056], [3.995, 1.998, 21.468], [3.995, 7.99, 22.881], [5.993, 7.99, 24.293], [5.993, 1.998, 25.706], [3.995, 1.998, 27.118], [3.995, 7.99, 28.531], [5.993, 7.99, 29.943], [5.993, 1.998, 31.356], [3.995, 1.998, 32.768], [3.995, 3.995, 17.231], [5.993, 3.995, 18.643], [5.993, 5.993, 20.056], [3.995, 5.993, 21.468], [3.995, 3.995, 22.881], [5.993, 3.995, 24.293], [5.993, 5.993, 25.706], [3.995, 5.993, 27.118], [3.995, 3.995, 28.531], [5.993, 3.995, 29.943], [5.993, 5.993, 31.356], [3.995, 5.993, 32.768]]}, "superlattice_after_relaxing": {"cell_A": [[7.99, 0.0, 0.0], [0.0, 7.99, 0.0], [0.0, 0.0, 33.474]], "symbols": ["Ge", "Ge", "Si", "Si", "Si", "Si", "Si", "Si", "Ge", "Si", "Ge", "Si", "Si", "Ge", "Ge", "Si", "Ge", "Si", "Sn", "Ge", "Si", "Ge", "Si", "Ge", "Ge", "Ge", "Ge", "Ge", "Si", "Si", "Ge", "Ge", "Ge", "Ge", "Si", "Si", "Ge", "Si", "Ge", "Si", "Ge", "Si", "Sn", "Ge", "Ge", "Ge", "Ge", "Ge", "Ge", "Ge", "Ge", "Ge", "Ge", "Ge", "Ge", "Ge", "Ge", "Ge", "Ge", "Ge", "Ge", "Ge", "Ge", "Ge", "Ge", "Ge", "Ge", "Ge", "Ge", "Ge", "Ge", "Ge", "Ge", "Ge", "Ge", "Ge", "Ge", "Ge", "Ge", "Ge", "Ge", "Ge", "Ge", "Ge", "Ge", "Ge", "Ge", "Ge", "Ge", "Ge", "Ge", "Ge", "Ge", "Ge", "Ge", "Ge"], "positions_A": [[7.988, 7.968, 0.682], [1.986, 0.021, 2.131], [1.972, 2.03, 3.488], [0.112, 2.001, 4.918], [0.051, 7.991, 6.201], [1.983, 0.014, 7.573], [1.968, 1.969, 8.922], [-0.0, 1.996, 10.254], [0.048, 4.009, 0.685], [1.987, 3.975, 2.121], [1.971, 5.96, 3.499], [0.003, 5.993, 4.886], [7.981, 3.995, 6.203], [1.983, 3.983, 7.576], [1.964, 6.025, 8.919], [0.019, 5.99, 10.285], [3.991, 7.967, 0.7], [5.997, 7.889, 2.007], [6.013, 1.965, 3.47], [3.882, 2.001, 4.928], [3.949, 0.003, 6.26], [6.01, 0.032, 7.546], [6.024, 2.026, 8.919], [3.996, 1.996, 10.26], [3.942, 4.01, 0.703], [5.997, 4.089, 2.021], [6.019, 6.024, 3.49], [3.994, 5.993, 4.901], [4.006, 3.993, 6.262], [6.009, 3.962, 7.548], [6.023, 5.961, 8.92], [3.972, 5.99, 10.29], [7.974, 7.986, 11.623], [1.975, 0.034, 13.082], [1.961, 2.024, 14.466], [0.121, 2.003, 15.915], [0.051, 3.994, 11.625], [1.975, 3.964, 13.09], [1.963, 5.968, 14.443], [0.007, 5.996, 15.84], [4.007, 7.986, 11.688], [6.01, 7.911, 12.993], [6.024, 1.977, 14.47], [3.874, 2.003, 15.896], [3.942, 3.994, 11.69], [6.01, 4.074, 12.985], [6.03, 6.019, 14.442], [3.992, 5.996, 15.829], [8.026, 7.976, 17.228], [1.991, 7.965, 18.693], [1.994, 2.002, 20.063], [7.99, 1.999, 21.478], [7.987, 7.994, 22.892], [2.0, 7.991, 24.294], [1.999, 1.997, 25.706], [7.987, 1.997, 27.114], [7.983, 7.993, 28.528], [1.999, 8.0, 29.919], [2.0, 1.989, 31.355], [7.99, 1.994, 32.764], [8.014, 4.017, 17.23], [1.991, 4.026, 18.684], [1.994, 5.993, 20.113], [7.978, 5.995, 21.491], [7.986, 3.994, 22.892], [2.0, 3.996, 24.294], [1.999, 5.994, 25.707], [7.99, 5.992, 27.119], [7.988, 3.99, 28.527], [1.999, 3.981, 29.93], [1.999, 5.996, 31.301], [8.024, 5.988, 32.729], [3.965, 7.979, 17.268], [6.004, 7.998, 18.628], [6.001, 1.998, 20.055], [3.999, 1.999, 21.467], [4.001, 7.995, 22.885], [5.993, 7.993, 24.301], [5.993, 1.998, 25.707], [3.999, 1.997, 27.113], [4.002, 7.993, 28.524], [5.99, 7.987, 29.953], [5.988, 2.002, 31.36], [3.992, 1.994, 32.779], [3.977, 4.015, 17.27], [6.004, 3.993, 18.64], [6.0, 5.998, 20.048], [4.011, 5.995, 21.48], [4.002, 3.994, 22.885], [5.993, 3.993, 24.301], [5.993, 5.992, 25.708], [3.996, 5.992, 27.118], [3.997, 3.99, 28.524], [5.99, 3.994, 29.94], [5.988, 5.983, 31.364], [3.958, 5.988, 32.742]]}, "run_times": ["r²SCAN+rVV10 relaxation of a strained layer in VASP, 2 runs (4 to 32 atoms): 76 to 1,513 s each on 16 vCPUs (AMD EPYC, Intel Xeon).", "r²SCAN and HSE06 levels of a strained layer in VASP, 2 runs (4 to 32 atoms): 237 to 1,877 s each on 16 vCPUs (AMD EPYC, Intel Xeon).", "r²SCAN levels of a strained layer, without and with spin–orbit coupling, in VASP, 2 runs (4 to 32 atoms): 44 to 627 s each on 16 vCPUs (AMD EPYC).", "r²SCAN relaxation of the superlattice in VASP (96 atoms): 1,171 s on 60 vCPUs (Intel Xeon)."]}